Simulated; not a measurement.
{"fragment": "I", "formula": "I", "covered_by": "Cl*, 14 in the cell, or 9.2 a nm²", "face": "TaSi₂(10-12)", "about": "Part of a network of reactions for the thermal atomic layer deposition of TaSi2 on itself. The slab was cut from the crystal at rev-vdW-DF2's lattice (a = 4.800, c = 6.586 Å), and is 7.6 Å thick, with its lowest 52% of atoms held and Si outermost. In rev-vdW-DF2 it had the lowest surface energy of 24 endings of 6 low-index faces that aren't polar, each in its smallest cell, at chemical potentials midway between those of the film's equilibria with its two neighbouring solids. In rev-vdW-DF2's tests of this slab with Cl, CO and an adatom, a finer k-mesh than the energies' moved an energy of adsorption by up to 0.009 eV (0.6%), a wider cell (where the site was the same) by 0.01 eV (0.7%), and more held layers by 0.06 eV (3.8%), where the percentages are of those energies' mean size.", "method": "Plane-wave PAW DFT in our DFT code. rev-vdW-DF2 made the structures and vibrations, from starts that learned potentials proposed, and r²SCAN+rVV10, optB88-vdW and RPBE are single points on those structures. optB88-vdW is close kin to rev-vdW-DF2, so their agreement shows little. RPBE has no dispersion, so it binds large fragments too weakly, to the slab and to each other. A star marks what is adsorbed. Energies are electronic, with no zero-point energy unless they say so. PET-MAD ran with D3 dispersion. The slab is Ta27Si60, with its lowest 45 atoms held, in a cell of 1.53 nm² by 25 Å, with a dipole correction. Its k-mesh is 2×2 shifted for structures and 3×3 shifted for energies, which are extrapolated from a Gaussian smearing of 0.2 eV. Each energy had a search for lower electronic states. rev-vdW-DF2's also tested for a magnet, and the other methods have spin only where it found one. In a bond or a structure the slab's atoms are marked (s) and the layer's (l), and z is from the slab's highest atom under the layer alone. Atoms count as bonded within 1.22 times the sum of their covalent radii plus 0.1 Å, and hollows of different stacking aren't told apart. Wavenumbers are with the slab held still, so by the reduced mass the stretch of a bond to one of its atoms is too low, by up to about half where that atom is much the lighter. The layer is held still too, so the stretch of a heavy atom's bond to one of its light atoms can be several times too low. The layer's copies are spectators, and whatever the equation names is added to them. Every structure has that same count, which stay whole on the slab but are arranged anew, and its energy is taken against the layer alone, as its own search arranged it, which needn't be the lowest way. What is added can squeeze the spectators into the rest of a small cell, which can cost more than on a wide face at this coverage. Only a metal atom that is added, bare or in a complex, may bond to spectators, and not if one of its ligands is their like. Any other bond to one counts as another species, and so as another step. Whether such a layer would form, or last at a process's temperature, isn't tested here.", "the_layer_alone_in_rev-vdW-DF2": {"copies_by_their_bonds": {"Cl to 1 Si and 1 Ta": 8, "Cl to 1 Si": 6}, "it_rebuilds_the_face": "It moves atoms of the slab by up to about 1.4 Å."}, "known_errors": ["Against 9 binding energies of H, O and small molecules on Ru, Rh and Ir, derived from measurements, the mean absolute error was 0.33 eV (29% of the mean size) in rev-vdW-DF2, 0.49 (43%) in r²SCAN+rVV10, 0.33 (29%) in optB88-vdW and 0.29 (25%) in RPBE. In rev-vdW-DF2, all of them were too strong. RPBE's error is mostly that of NH₃ and two alkanes, which it binds too weakly or not at all. In rev-vdW-DF2, 7 differences between them of over 0.2 eV (0.61 on average) were 25% off, and 100% had the right sign. So rev-vdW-DF2 missed our pass mark (0.2 eV and 25%, with differences under 50% off and 85% right in sign). Trends between faces are barely tested. No measured case had a halogen, a precursor or a large ligand, or was on Mo or a compound.", "That check is of clean faces. Among spectators only two values were checked, water's binding among O on Ru and CO's barrier to burning among O on Rh (with 0.44 of a layer, against the measured 0.5), and the mean absolute error was 0.18 eV (20% of the mean size) in rev-vdW-DF2, 0.33 (37%) in r²SCAN+rVV10, 0.18 (21%) in optB88-vdW and 0.27 (30%) in RPBE. These are too few for a pass.", "A lower arrangement may exist. A fragment that is no step's reactant has seldom had such a start.", "Of 161 random states and tops on covered faces, a search twice as long from another seed found one lower by over 0.1 eV for 29 (18%), by 1.12 eV at most, and only a higher one for 25. It found one for 1 of the 2 that had none.", "In 14 random cases with no spin in the narrower cells, VASP's r²SCAN+rVV10 gave the saddles' heights over their two ends within 0.008 eV of this program's on average (1.0% of their mean size), and 0.04 eV at worst."], "search": "The learned potential PET-MAD relaxed 118 starts, and then 64 changes to the lowest. Some were set aside, as one of the slab's atoms left its site (14 starts). Another learned potential relaxed the lowest again. DFT relaxed 5 of the proposed structures.", "reaction": "I(g) → I*", "its_energy_eV": {"covered": {"rev-vdW-DF2": -1.4, "r²SCAN+rVV10": -1.18, "optB88-vdW": -1.38, "RPBE": -0.36, "range": "1.04 eV, 96% of their mean size (0.22 eV without RPBE)", "signs": "agree"}, "clean": {"rev-vdW-DF2": -2.78, "r²SCAN+rVV10": -2.81, "optB88-vdW": -2.75, "RPBE": -2.03}}, "rise_from_the_clean_face_eV": {"rev-vdW-DF2": 1.38, "r²SCAN+rVV10": 1.63, "optB88-vdW": 1.37, "RPBE": 1.68, "range": "0.31 eV, 20% of their mean size (0.26 eV without RPBE)", "signs": "agree"}, "in_rev-vdW-DF2": {"bonded": "I to 1 Si", "bonded_on_the_clean_face": "I to 1 Si and 2 Ta", "bonds_to_the_slab_Å": {"I1–Si(s)": [2.55]}, "bader_charge_e": -0.34, "work_function_eV": {"the_layer_alone": 5.46, "with_it": 5.46}, "to_the_nearest_spectators_Å": ["I1–Cl(l) 3.33", "I1–Cl(l) 3.34", "I1–Cl(l) 3.63"], "structure_Å": "I1 0.00 0.00 1.97; Si(s) -0.26 0.31 -0.54; Cl(l) -2.39 -2.00 0.79; Cl(l) 0.63 2.85 0.35; Cl(l) 3.29 0.71 0.62"}, "doubts": ["Some of these results are doubtful; see the notes after them."], "notes_on_the_results": {"doubts": ["I*, with the layer, moves an atom of the slab by about 1.51 Å, so it doesn't simply lie on the face as that was cut.", "I* on the clean face moves an atom of the slab by 1.39 Å, so it doesn't simply lie on the face as that was cut.", "The layer itself may not last. In rev-vdW-DF2 a structure of it in which one of the slab's atoms left its site lay 0.32 eV lower, and was set aside."]}, "run_times": ["a search for a fragment's layers with the learned potential PET-MAD (108 atoms): 3,490 s on 16 vCPUs (AMD EPYC).", "anneals by molecular dynamics, and relaxations with a learned potential, and not DFT (101 atoms): 125 s on one shared H100.", "relaxations with a learned potential, and not DFT, 2 runs (101 to 102 atoms): 1 s each on one shared H100.", "rev-vdW-DF2 relaxation of a slab in our DFT code, 10 runs (101 to 102 atoms): 113 to 416 s each on 16 vCPUs (AMD EPYC, Intel Xeon).", "rev-vdW-DF2 single point on a slab in our DFT code, with a search for lower electronic states, 3 runs (101 to 102 atoms): 53 to 414 s each on 16 vCPUs (AMD EPYC).", "a search for a fragment's poses with the learned potential PET-MAD (88 atoms): 120 s on 16 vCPUs (AMD EPYC).", "a search for a fragment's poses among spectators with the learned potential PET-MAD (102 atoms): 764 s on 16 vCPUs (Intel Xeon).", "r²SCAN+rVV10 single point on a slab in our DFT code, with a search for lower electronic states, 2 runs (101 to 102 atoms): 291 to 451 s each on 16 vCPUs (AMD EPYC, Intel Xeon).", "optB88-vdW single point on a slab in our DFT code, with a search for lower electronic states, 2 runs (101 to 102 atoms): 100 to 122 s each on 16 vCPUs (AMD EPYC, Intel Xeon).", "RPBE single point on a slab in our DFT code, with a search for lower electronic states, 2 runs (101 to 102 atoms): 56 to 78 s each on 16 vCPUs (AMD EPYC, Intel Xeon).", "rev-vdW-DF2 force constants of an adsorbate by finite differences in our DFT code (102 atoms): 271 s on 16 vCPUs (Intel Xeon)."]}